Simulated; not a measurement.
{"subject": "Diffusion of one Os adatom on bare cubic TaN(100), distorted", "series": ["Adatoms on bare cubic TaN(100), distorted, in which the adatom changes", "Os adatoms on bare faces of compounds and semiconductors, in which the substrate changes"], "substrate": "The cell has Ta₄₈N₄₈ and one adatom, in 12.41 × 12.41 Å at 90°, and is 20.4 Å high. The slab was cut from the bulk crystal, with 3 atomic layers. The lowest is held at the bulk's places. The best arrangements from annealing with the learned potential PET-MAD-S were at most 0.01 eV lower in DFT. Its lattice constants are r²SCAN+rVV10's. Real cubic TaN has vacancies. This perfect, thin slab distorts, which in r²SCAN+rVV10 lifts one top N in four and lowers the energy by about 0.17 eV for each top Ta. That pattern is this cell's, not a measured one, and another functional or an adsorbate can change it. The clean slab was relaxed in each semilocal method, also from one random shake, which found nothing lower by over 0.02 eV.", "method": {"rev-vdW-DF2": "Plane-wave PAW in the DFT code, with a cutoff of 510 eV (the middle of a smooth one), 3 × 3 k-points centred on Γ, Gaussian smearing of 0.15 eV extrapolated to zero, and a dipole correction. Spin is collinear, with a free moment. Each site and saddle is converged to 0.03 eV/Å on DFT's own forces, and each saddle's DFT curvature along its path is negative or nearly zero, unless a doubt says otherwise. Forces had an SCF tolerance of 1e-6 eV an atom, which is looser than the default. Each energy had the default, and the program's search for lower electronic states. In a magnetic slab that search keeps the order of the slab's moments.", "r²SCAN+rVV10": "Converged in the same way in the same cell, with a cutoff of 570 eV. rev-vdW-DF2's points didn't give its barriers, so it had a search of its own, from those paths.", "RPBE": "Converged in the same way in the same cell, with a cutoff of 510 eV. rev-vdW-DF2's points didn't give its barriers, so it had a search of its own, from those paths.", "search": "The learned potential PET-MAD-S v1.6.0, corrected to this case's 212 rev-vdW-DF2 points, proposed the structures. From 21 unlike places it found 14 sites and traced 31 paths between sites. Exchange with the surface's atoms isn't covered. Every energy here is DFT's, but which sites a saddle joins, and the stability of each point in other directions, rest on that corrected potential.", "left_out": "The energies have no zero-point or thermal part, and no spin–orbit coupling. The cell is neutral, and the surface has no defects but those named."}, "known_errors": ["Against 87 measured barriers on flat faces, mostly of metals, r²SCAN+rVV10's median error is 26% (0.08 eV), more often too high than too low, which misses our mark of 20%. Between cases that share an adatom or a substrate and differ by over 0.1 eV, it has the right order in 169 of 186 pairs, with a mean error of 47% of the mean difference. The measurements have errors too, and those of different laboratories sometimes differ severalfold. Only 9 of them aren't on metals (Ge(001), Si(001), TiO2(110), graphene), and there the median error is 31% (0.09 eV), or 26% in PBEsol.", "Against 26 measured adsorption energies of metal atoms, nearly all on metals, r²SCAN+rVV10's median error is 26% (0.53 eV; always guessing the measured median gives 15%), and it binds too strongly in 21. That misses our mark of 10%.", "A harder search from other starts, begun on another potential, was made for 19 random cases of this sort (4 slower ones, on the less symmetric faces above all, had not ended, and may do worse). It changed 1 of 18 barriers by over 0.03 eV (+0.12 eV), and 3 more had a value in only one of the searches. Rearranged structures are only met by chance, and it met one over 0.1 eV below the usual search's lowest in 4 of those cases. In one its lowest site was 0.1 eV (3%) lower.", "Thicker or wider slabs of this sort weren't tried with an adatom."], "meanings": "An adsorption energy is from the clean slab and the free atom, and is negative where the atom binds. A barrier for hopping is the highest saddle on the lowest route that was found from the adatom's lowest site to a copy of it, less that site's energy. A structure counts as rearranged, and not as a site, if an atom of the slab has left its place, or if the adatom lies over 2 Å below where it would touch the slab from above (by covalent radii).", "doubts": ["Some of these results are doubtful; see the notes after them."], "energies_eV": {"barrier for hopping, in the easiest direction": {"rev-vdW-DF2": 0.825}, "adsorption energy": {"rev-vdW-DF2": -5.592}, "adsorption energy in the rearranged structure": {"rev-vdW-DF2": -6.711}}, "routes_in_rev-vdW-DF2": {"barrier for hopping, in the easiest direction": "On the corrected potential the route has 4 moves, of 1.8, 1.7, 1.7 and 1.8 Å, and advances by (0.0, 6.2) Å."}, "sites_and_saddles_in_rev-vdW-DF2": {"lowest site": {"nearest_neighbours_A": "1 N at 1.97, 2 Ta at 2.51", "height_over_the_clean_slab's_outermost_atom_A": 1.31, "most_displaced_atom_of_the_slab": "N, by 0.28 Å", "adatom's_Bader_charge_e": -0.53, "adatom's_Hirshfeld_moment_muB": 0.0, "change_in_the_work_function_eV": 0.08, "atoms_around_the_adatom_A": "Os 0.00 0.00 0.00; N 0.63 0.00 -1.86; Ta -1.20 -1.50 -1.62; Ta -1.20 1.50 -1.62; Ta 2.11 -1.65 -1.76; Ta 2.11 1.65 -1.76; N -2.85 0.00 -1.48; N 0.43 -3.12 -1.66; N 0.43 3.12 -1.66; N 3.55 0.00 -1.50; Ta 0.27 0.00 -3.96"}, "saddle of the hop in the easiest direction": {"energy_over_the_lowest_site_eV": 0.825, "nearest_neighbours_A": "1 Ta at 2.42, 1 Ta at 2.43", "height_over_the_clean_slab's_outermost_atom_A": 1.77, "most_displaced_atom_of_the_slab": "Ta, by 0.44 Å", "adatom's_Bader_charge_e": -0.73, "adatom's_Hirshfeld_moment_muB": 0.49, "cell's_moment_muB": 0.27, "change_in_the_work_function_eV": 0.21, "adatom's_rough_share_of_the_motion_along_the_path": 0.5, "atoms_around_the_adatom_A": "Os 0.00 0.00 0.00; Ta 1.44 -0.45 -1.88; Ta -1.49 -0.40 -1.87; N -0.03 1.24 -2.29; N -0.05 -2.13 -2.24; N -3.09 1.09 -1.92; N 3.09 1.05 -1.98; Ta 1.62 2.64 -2.27; Ta -1.66 2.73 -2.27; N 3.02 -2.01 -1.92"}, "saddle of the hop in another direction, whose barrier isn't given": {"energy_over_the_lowest_site_eV": 0.916, "nearest_neighbours_A": "2 Ta at 2.42", "height_over_the_clean_slab's_outermost_atom_A": 1.79, "most_displaced_atom_of_the_slab": "Ta, by 0.43 Å", "adatom's_Bader_charge_e": -0.72, "adatom's_Hirshfeld_moment_muB": 0.48, "cell's_moment_muB": 0.26, "change_in_the_work_function_eV": 0.22, "adatom's_rough_share_of_the_motion_along_the_path": 0.54, "atoms_around_the_adatom_A": "Os 0.00 0.00 0.00; Ta 0.44 -1.42 -1.90; Ta 0.45 1.42 -1.91; N -1.26 0.00 -2.28; N 2.13 0.00 -2.18; Ta -2.77 1.57 -2.28; N -1.08 3.09 -2.15; Ta -2.76 -1.58 -2.28; N -1.08 -3.09 -2.15; N 2.00 3.06 -2.06"}, "other site 1": {"energy_over_the_lowest_site_eV": 0.166, "nearest_neighbours_A": "1 N at 1.98, 1 Ta at 2.43, 1 Ta at 2.65, 1 Ta at 2.76", "height_over_the_clean_slab's_outermost_atom_A": 1.21, "most_displaced_atom_of_the_slab": "N, by 0.53 Å", "adatom's_Bader_charge_e": -0.54, "adatom's_Hirshfeld_moment_muB": 0.0, "change_in_the_work_function_eV": 0.1, "atoms_around_the_adatom_A": "Os 0.00 0.00 0.00; N 0.73 0.61 -1.73; Ta -1.26 -1.34 -1.59; Ta -1.14 1.77 -1.61; Ta 1.83 -1.28 -1.63; N 0.38 -2.86 -1.36; N -2.80 0.33 -1.53; Ta 2.20 2.10 -1.72; N 0.50 3.45 -1.46; Ta 0.30 0.28 -3.81; N 3.60 0.40 -1.55; N -2.73 -2.82 -1.47"}, "other site 2": {"energy_over_the_lowest_site_eV": 0.645, "nearest_neighbours_A": "2 Ta at 2.39", "height_over_the_clean_slab's_outermost_atom_A": 1.98, "most_displaced_atom_of_the_slab": "Ta, by 0.57 Å", "adatom's_Bader_charge_e": -0.81, "adatom's_Hirshfeld_moment_muB": 0.0, "change_in_the_work_function_eV": 0.21, "atoms_around_the_adatom_A": "Os 0.00 0.00 0.00; Ta 0.00 1.42 -1.92; Ta 0.00 -1.42 -1.92; N 1.59 0.00 -2.51; N -1.63 0.00 -2.52; N 1.49 -3.06 -2.12; N 1.49 3.07 -2.12; N -1.56 -3.08 -2.26; N -1.56 3.09 -2.26"}, "rearranged structure": {"energy_over_the_lowest_site_eV": -1.118, "nearest_neighbours_A": "1 N at 1.89, 2 Ta at 2.48", "height_over_the_clean_slab's_outermost_atom_A": 1.33, "most_displaced_atom_of_the_slab": "N, by 1.64 Å, with its neighbours 1 Os at 1.89, 2 Ta at 2.04 Å", "adatom's_Bader_charge_e": -0.43, "adatom's_Hirshfeld_moment_muB": 0.47, "cell's_moment_muB": 0.52, "change_in_the_work_function_eV": 0.23, "atoms_around_the_adatom_A": "Os 0.00 0.00 0.00; N -1.87 0.00 -0.23; Ta 0.94 1.53 -1.70; Ta 0.94 -1.53 -1.70; Ta -2.08 -1.46 -1.64; Ta -2.08 1.46 -1.64; N 2.61 0.00 -1.71; N -0.61 3.13 -1.52; N -0.61 -3.13 -1.52; Ta -0.57 0.00 -3.68"}}, "in_the_other_searches": {"r²SCAN+rVV10": {"lowest site": {"nearest_neighbours_A": "1 N at 1.92, 1 Ta at 2.42, 1 Ta at 2.46", "size_of_the_adatom's_moment_muB": 0.09}}, "RPBE": {"lowest site": {"nearest_neighbours_A": "1 N at 1.94, 1 Ta at 2.45, 1 Ta at 2.49", "size_of_the_adatom's_moment_muB": 0.0}}}, "clean_surface": {"work_function_eV": {"rev-vdW-DF2": 3.69, "r²SCAN+rVV10": 3.33, "RPBE": 3.24}, "top_layer's_d_band_centre_from_the_Fermi_level_eV": {"rev-vdW-DF2": {"Ta": 0.46}}, "largest_Hirshfeld_moment_of_an_atom_muB": {"rev-vdW-DF2": 0.0, "r²SCAN+rVV10": 0.34, "RPBE": 0.0}}, "free_atom": {"moment_muB": {"rev-vdW-DF2": 4.0, "r²SCAN+rVV10": 4.0, "RPBE": 4.0}}, "notes_on_the_results": {"doubts": ["A structure from another search, in which atoms of this thin slab's middle layer have come off the held one, lies 0.37 eV lower in rev-vdW-DF2. It isn't counted as a site.", "The search in r²SCAN+rVV10 and RPBE stopped at its limit of paths or time, with rival routes untraced, so a barrier may be too high, and the direction that is called the easiest is only the easiest that was found.", "rev-vdW-DF2 converged on a lower minimum than the one given, which the search's last paths don't include, so it may have missed a lower site.", "The search met a structure in which the atom has gone beneath the surface, or displaced or reacted with its atoms, and which is 1.12 eV lower in rev-vdW-DF2, 1.44 eV lower in r²SCAN+rVV10 and 1.97 eV lower in RPBE. So any barriers are those of a metastable adatom, and the barrier to that structure, which wasn't calculated, may be lower.", "In rev-vdW-DF2 a path between sites that is lower than the hop leads down into a rearranged structure, on the corrected potential. It wasn't counted as a hop, so the atom may well sink or react before it hops, and no rates are given.", "The clean slab is magnetic in r²SCAN+rVV10 (up to 0.34 μB on an atom), but not in rev-vdW-DF2 and RPBE. That magnetism may be an error of the functional, which its values then carry."]}, "run_times": ["r²SCAN+rVV10 relaxation of a clean slab (96 atoms): 7,028 s on 16 vCPUs (AMD EPYC).", "rev-vdW-DF2 relaxation of a clean slab, 2 runs (96 atoms): 578 to 790 s each on 16 vCPUs (AMD EPYC).", "search for sites and paths on the learned potential PET-MAD-S v1.6.0 (97 atoms): 1,693 s on 8 vCPUs (AMD EPYC).", "rev-vdW-DF2 single points that steer the search in the DFT code, 25 runs (97 atoms): 20 to 36 s each on one H100.", "search for sites and paths on the learned potential PET-MAD-S v1.6.0, corrected to the DFT points so far, 27 runs (97 atoms): 543 to 16,694 s each on 16 vCPUs (AMD EPYC, Intel Xeon).", "rev-vdW-DF2 points that settle a minimum, and its search for lower states, in the DFT code, 13 runs (97 atoms): 63 to 226 s each on one H100.", "rev-vdW-DF2 points that settle a saddle, and its search for lower states, in the DFT code, 13 runs (97 atoms): 93 to 198 s each on one H100.", "rev-vdW-DF2 single point of a clean slab, with the search for lower states, in the DFT code (96 atoms): 542 s on 16 vCPUs (AMD EPYC).", "rev-vdW-DF2 states of a free atom in the DFT code (1 atoms): 53 s on 8 vCPUs (AMD EPYC).", "rev-vdW-DF2 single points for the adatom's vibrations in the DFT code, 3 runs (97 atoms): 35 to 64 s each on one H100.", "r²SCAN+rVV10 single point of a clean slab, with the search for lower states, in the DFT code (96 atoms): 113 s on one H100.", "r²SCAN+rVV10 states of a free atom in the DFT code (1 atoms): 363 s on 8 vCPUs (AMD EPYC).", "r²SCAN+rVV10 points that settle a minimum, and its search for lower states, in the DFT code, 22 runs (97 atoms): 235 to 905 s each on one H100.", "r²SCAN+rVV10 points that settle a saddle, and its search for lower states, in the DFT code, 12 runs (97 atoms): 125 to 912 s each on one H100.", "r²SCAN+rVV10 single points that steer the search in the DFT code, 47 runs (97 atoms): 50 to 188 s each on one H100.", "RPBE relaxation of a clean slab, 2 runs (96 atoms): 728 to 980 s each on 16 vCPUs (AMD EPYC).", "RPBE single point of a clean slab, with the search for lower states, in the DFT code (96 atoms): 894 s on 16 vCPUs (AMD EPYC).", "RPBE states of a free atom in the DFT code (1 atoms): 70 s on 8 vCPUs (AMD EPYC).", "RPBE points that settle a minimum, and its search for lower states, in the DFT code, 14 runs (97 atoms): 109 to 406 s each on one H100.", "RPBE points that settle a saddle, and its search for lower states, in the DFT code, 9 runs (97 atoms): 93 to 604 s each on one H100.", "RPBE single points that steer the search in the DFT code, 36 runs (97 atoms): 22 to 78 s each on one H100."]}